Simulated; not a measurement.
{"formula": "ZnMnTi(PO4)3", "space_group": "Cc", "property": "phonon spectrum", "method": {"name": "harmonic phonons by finite displacements in r²SCAN+U", "program": "The DFT code for the forces and phonopy 4.13 for the interpolation, with our own scripts for the force constants and sums", "known_error": "In our tests of r²SCAN on magnetic insulators, mostly with a U, the highest optical frequency at Γ, without any longitudinal shift, was typically 1% from the measured one and at worst 35% (17 crystals), and the entropy, which lacks the spins' part, up to 22% too low (4)."}, "notes": ["The force constants are from frozen waves at 6 distinct wavevectors, on a superlattice that is at least 16 Å across.", "The LO–TO splitting is from Born charges and ε∞ found by perturbation theory with PBEsol+U, on the crystal as relaxed in PBEsol+U, with a U of 3.9 eV on Mn, so the longitudinal modes and the highest frequency are less sure than the rest.", "The optical frequencies at Γ are without the shift of the longitudinal modes.", "The sums over the modes are given whether or not the crystal survives to each temperature, and leave out anharmonicity, thermal expansion and the spins' part.", "An instability between the calculated wavevectors could be missed, as could a weak one to a uniform strain.", "The Debye temperature is that of a Debye spectrum with the same mean frequency, and can lie far from the usual one, which rests on the sound waves.", "The dispersion's lines are in the reciprocal axes of the conventional cell, and run from Γ up to the wave that doubles the primitive cell. A point with * is interpolated, which is least sure for the lowest branches, and can make a real mode imaginary. At ζ = 0 the longitudinal modes have their shift for that direction. Only the lowest and the highest modes are listed, and … stands for the rest.", "Wavevectors q are in the reciprocal axes of the conventional cell.", "The remaining notes are on the crystal's structure and ground state.", "In our tests on oxides, the gap in r²SCAN with a U missed measured ones by 0.5 eV on average, and was about as often too wide as too narrow.", "r²SCAN+U can choose the wrong magnetic order, or give one to a crystal that really has none.", "With a U, an order of the d orbitals can distort a crystal far more than it really does."], "caution": "Some of these results are doubtful; see the notes after them.", "values": {"has_imaginary_modes": false, "highest_frequency_cm-1": 1262, "optical_frequencies_at_gamma_cm-1": [50, 72, 82, 88, 96, 98, 102, 104, 104, 124, 128, 130, 146, 157, 165, 173, 177, 177, 182, 193, 196, 205, 206, 211, 217, 223, 234, 239, 246, 250, 255, 258, 264, 268, 269, 273, 275, 278, 291, 304, 311, 324, 333, 340, 351, 352, 366, 368, 369, 373, 380, 388, 389, 426, 431, 437, 439, 442, 446, 454, 460, 477, 480, 522, 529, 530, 531, 539, 541, 550, 554, 554, 558, 567, 577, 631, 648, 656, 671, 673, 695, 913, 916, 924, 925, 941, 944, 968, 981, 988, 999, 1002, 1004, 1015, 1017, 1056, 1082, 1093, 1094, 1101, 1150, 1150, 1162, 1210, 1217], "highest_longitudinal_frequency_at_gamma_cm-1": 1262, "frequencies_at_zone_boundary_cm-1": {"q = (1, 0, 1/2)": [32, 32, 74, 74, 88, 88, 99, 99, 105, 105, 113, 113, 117, 117, 145, 145, 167, 167, 174, 174, 183, 183, 192, 192, 209, 209, 214, 214, 226, 226, 233, 233, 247, 247, 257, 257, 273, 273, 280, 280, 293, 293, 307, 307, 328, 328, 346, 346, 352, 352, 358, 358, 399, 399, 410, 410, 423, 423, 432, 432, 448, 448, 454, 454, 485, 485, 531, 531, 535, 535, 543, 543, 558, 558, 565, 565, 570, 570, 656, 656, 662, 662, 679, 679, 914, 914, 921, 921, 945, 945, 985, 985, 1000, 1000, 1003, 1003, 1018, 1018, 1062, 1062, 1095, 1095, 1132, 1132, 1164, 1164, 1244, 1244], "q = (0, 0, 1/2)": [48, 48, 66, 66, 82, 82, 88, 88, 104, 104, 116, 116, 128, 128, 147, 147, 159, 159, 169, 169, 179, 179, 188, 188, 206, 206, 214, 214, 226, 226, 235, 235, 248, 248, 261, 261, 275, 275, 280, 280, 299, 299, 312, 312, 340, 340, 345, 345, 349, 349, 365, 365, 378, 378, 414, 414, 429, 429, 444, 444, 448, 448, 452, 452, 477, 477, 525, 525, 535, 535, 543, 543, 550, 550, 561, 561, 572, 572, 647, 647, 662, 662, 683, 683, 916, 916, 928, 928, 954, 954, 987, 987, 994, 994, 1009, 1009, 1018, 1018, 1080, 1080, 1092, 1092, 1132, 1132, 1168, 1168, 1227, 1227], "q = (1/2, 1/2, 0)": [49, 52, 60, 65, 85, 89, 92, 96, 98, 103, 107, 111, 120, 135, 151, 155, 160, 163, 166, 169, 178, 180, 186, 191, 201, 206, 212, 220, 226, 229, 236, 241, 243, 248, 250, 258, 271, 278, 279, 284, 298, 299, 311, 316, 336, 338, 345, 347, 351, 356, 361, 367, 372, 376, 406, 406, 425, 431, 441, 442, 444, 444, 460, 461, 476, 482, 523, 526, 532, 535, 544, 547, 552, 554, 561, 565, 568, 571, 648, 649, 663, 667, 674, 680, 916, 922, 925, 939, 945, 956, 963, 991, 995, 999, 1005, 1011, 1014, 1034, 1069, 1077, 1084, 1097, 1129, 1145, 1170, 1192, 1217, 1221], "q = (1/2, 1/2, 1/2)": [52, 65, 69, 78, 83, 87, 89, 96, 99, 104, 111, 117, 124, 126, 128, 130, 148, 156, 164, 170, 173, 179, 186, 198, 202, 205, 214, 220, 224, 233, 236, 240, 246, 254, 264, 269, 274, 277, 280, 282, 304, 309, 311, 316, 329, 332, 338, 339, 351, 359, 361, 368, 377, 382, 390, 413, 421, 428, 433, 440, 443, 450, 452, 465, 475, 481, 517, 524, 528, 536, 543, 548, 552, 555, 556, 564, 569, 582, 648, 656, 663, 670, 673, 678, 916, 922, 925, 936, 945, 959, 974, 980, 995, 1001, 1004, 1014, 1016, 1022, 1062, 1073, 1090, 1097, 1131, 1154, 1158, 1168, 1219, 1244], "q = (1, 0, 0)": [54, 59, 77, 77, 82, 83, 95, 98, 99, 107, 110, 112, 118, 126, 127, 135, 145, 159, 166, 167, 172, 184, 186, 195, 201, 214, 220, 222, 225, 230, 240, 240, 250, 255, 266, 268, 275, 278, 278, 282, 297, 302, 310, 317, 318, 332, 342, 348, 356, 360, 364, 371, 372, 381, 398, 403, 415, 428, 430, 440, 443, 451, 452, 464, 472, 490, 519, 527, 530, 536, 544, 548, 548, 556, 556, 558, 575, 585, 644, 656, 658, 671, 676, 676, 913, 922, 924, 928, 955, 956, 973, 987, 989, 996, 1006, 1012, 1021, 1029, 1072, 1074, 1096, 1099, 1113, 1116, 1183, 1189, 1223, 1233]}, "dispersion_cm-1": {"(ζ, 0, 0)": {"ζ = 0": [0, 0, 0, 50, 74, 82, 88, 96, 99, 102, 105, 105, 124, 128, 129, 146, 157, "…", 1150, 1162, 1183, 1217, 1233], "ζ = 1/2*": [45, 56, 61, 65, 85, 89, 89, 96, 96, 102, 112, 114, 122, 132, 139, 139, "…", 1130, 1180, 1183, 1220, 1232], "ζ = 1": [54, 59, 77, 77, 83, 83, 95, 98, 99, 107, 110, 112, 118, 126, 127, "…", 1116, 1183, 1189, 1223, 1233]}, "(0, ζ, 0)": {"ζ = 0": [0, 0, 0, 51, 72, 82, 88, 96, 98, 103, 105, 110, 125, 128, 130, 146, 159, "…", 1150, 1150, 1193, 1210, 1217], "ζ = 1/2*": [36, 53, 62, 72, 76, 84, 86, 95, 99, 102, 108, 114, 120, 132, 139, "…", 1143, 1169, 1192, 1218, 1219], "ζ = 1": [54, 59, 77, 77, 83, 83, 95, 98, 99, 107, 110, 112, 118, 126, 127, "…", 1116, 1183, 1189, 1223, 1233]}, "(0, 0, ζ)": {"ζ = 0": [0, 0, 0, 50, 77, 82, 89, 96, 101, 102, 105, 105, 124, 128, 129, 147, 157, 165, "…", 1150, 1159, 1162, 1217, 1234], "ζ = 1/4*": [33, 47, 56, 70, 81, 82, 89, 89, 100, 105, 106, 110, 124, 133, 136, 145, "…", 1143, 1163, 1168, 1220, 1232], "ζ = 1/2": [48, 48, 66, 66, 82, 82, 88, 88, 104, 104, 116, 116, 128, 128, 147, 147, 159, 159, 169, 169, 179, 179, 188, 188, 206, 206, 214, 214, 226, 226, "…", 1080, 1080, 1092, 1092, 1132, 1132, 1168, 1168, 1227, 1227]}}, "density_of_states": {"bin_width_cm-1": 100, "percent_of_modes": [8, 14, 16, 12, 10, 11, 6, 0, 0, 9, 8, 4, 2]}, "mean_frequency_cm-1": 486, "mean_frequency_by_element_cm-1": {"Zn": 129, "Mn": 292, "Ti": 336, "P": 641, "O": 506}, "debye_temperature_of_the_mean_frequency_K": 932, "widest_gap_cm-1": 217, "branch_groups": [{"branches": 66, "range_cm-1": [0, 492], "kinetic_energy_percent": {"O": 67}}, {"branches": 12, "range_cm-1": [517, 585], "kinetic_energy_percent": {"O": 60, "P": 33}}, {"branches": 6, "range_cm-1": [631, 695], "kinetic_energy_percent": {"O": 61, "P": 30}}, {"branches": 14, "range_cm-1": [912, 1049], "kinetic_energy_percent": {"O": 72, "P": 27}}, {"branches": 8, "range_cm-1": [1056, 1197], "kinetic_energy_percent": {"O": 72, "P": 28}}, {"branches": 2, "range_cm-1": [1210, 1262], "kinetic_energy_percent": {"O": 65, "P": 35}}], "zero_point_energy_meV_per_atom": 90.4, "vibrational_free_energy_meV_per_atom": {"50 K": 90, "100 K": 89, "200 K": 81, "298 K": 67, "600 K": -8, "1000 K": -158}, "vibrational_entropy_J_per_K_mol_atoms": {"50 K": 1.3, "100 K": 4.3, "200 K": 10.9, "298 K": 16.7, "600 K": 30.1, "1000 K": 41.7}, "isochoric_heat_capacity_J_per_K_mol_atoms": {"50 K": 2.6, "100 K": 6.6, "200 K": 12.6, "298 K": 16.4, "600 K": 21.6, "1000 K": 23.6}, "isochoric_specific_heat_at_298_K_J_per_g_K": 0.65, "mean_on_site_force_constant_N_per_m": {"Zn": 95, "Mn": 353, "Ti": 404, "P": 979, "O": 348}, "rms_displacement_along_one_axis_at_298_K_Å": {"Zn": 0.131, "Mn": 0.075, "Ti": 0.072, "P": 0.074, "O": 0.105}, "rms_displacement_along_one_axis_at_0_K_Å": {"Zn": 0.053, "Mn": 0.039, "Ti": 0.039, "P": 0.04, "O": 0.06}, "rms_displacement_by_axis_at_298_K_Å": {"Zn": {"a": 0.083, "b": 0.135, "c": 0.126}, "Mn": {"a": 0.071, "b": 0.072, "c": 0.075}, "Ti": {"a": 0.068, "b": 0.073, "c": 0.071}, "P": {"a": 0.082, "b": 0.068, "c": 0.078}, "O": {"a": 0.106, "b": 0.103, "c": 0.105}}}, "structure": {"cell": {"a": 14.432, "b": 8.515, "c": 8.566, "beta": 124.59}, "sites": [["Zn", "4a", 0, 0.246, 0], ["Mn", "4a", 0.1405, 0.2543, 0.8564], ["Ti", "4a", 0.353, 0.2483, 0.6438], ["P", "4a", 0.0976, 0.3998, 0.4505], ["P", "4a", 0.2447, 0.041, 0.2562], ["P", "4a", 0.3948, 0.3976, 0.0425], ["O", "4a", 0.0118, 0.325, 0.2536], ["O", "4a", 0.0811, 0.3507, 0.5998], ["O", "4a", 0.0814, 0.4192, 0.9315], ["O", "4a", 0.1517, 0.1439, 0.1003], ["O", "4a", 0.1947, 0.0631, 0.8332], ["O", "4a", 0.2135, 0.3492, 0.4978], ["O", "4a", 0.2827, 0.3543, 0.0057], ["O", "4a", 0.303, 0.0622, 0.6868], ["O", "4a", 0.3399, 0.146, 0.4148], ["O", "4a", 0.4021, 0.3436, 0.8778], ["O", "4a", 0.4128, 0.4218, 0.5545], ["O", "4a", 0.4846, 0.326, 0.2368]], "relaxed_in": "r²SCAN+U (U = 1.7 eV on Mn and 1.4 eV on Ti)", "starting_structure": "a calculated one from the Materials Project"}, "ground_state": {"method": "r²SCAN+U", "program": "dft", "energy_above_hull_meV_per_atom": 31, "magnetic_order": "ferromagnetic"}, "notes_on_the_results": {"notes": ["The zone's boundary is listed only where a wave doubles the cell. The softest mode there has 56% of its kinetic energy on Zn, 23% on O and 10% on P. Zn moves furthest.", "The forces are those of its calculated ferromagnetic order at 0 K.", "Its d or f orbitals are ordered, and how its modes split depends on which of their states the search found.", "The remaining notes are on the crystal's structure and ground state.", "The crystal's relaxation began in space group R3c with 36 atoms in the primitive cell, and didn't keep that symmetry.", "The gap depends on the magnetic order: on the k-points of the final runs in r²SCAN+U, an order with opposed spins at +4.3 meV per Mn has a gap about 0.4 eV wider than the given order's."]}, "run_times": {"this_property": ["r²SCAN+U single point, 489 runs (spin-polarised): from 35 s (36 atoms, 4×4×4 k-mesh) to 8.4 min (72 atoms, 32 k-points) on 16 vCPUs, summing to 25 h.", "PBEsol+U single point, 2 runs (36 atoms, 24 k-points, spin-polarised): 82 to 85 s each on 4 vCPUs (Intel Xeon).", "PBEsol+U single point (36 atoms, 105 k-points, spin-polarised): 37 s on 16 vCPUs (AMD EPYC).", "PBEsol+U search for the lowest filling of the orbitals (36 atoms, 6 k-points, spin-polarised, light settings): 59 s on 4 vCPUs (Intel Xeon).", "PBEsol+U relaxation (36 atoms, 24 k-points, spin-polarised, 10 steps): 32 s on 16 vCPUs (AMD EPYC).", "PBEsol+U single point with band energies, 4 runs (36 atoms, 105 k-points, spin-polarised): from 50 s (bands at 75 k-points) to 99 s (bands at 15 k-points) on 16 vCPUs, summing to 5.4 min.", "PBEsol+U DFPT permittivity and Born charges with their ground state (36 atoms, 60 k-points, further k-points of its own for the field's response, spin-polarised): 7.0 min on 16 vCPUs (Intel Xeon).", "phonopy, phonon spectrum and thermal properties from given force constants (36 atoms): 14 s on 4 vCPUs (AMD EPYC).", "phonopy, phonon density of states from given force constants (36 atoms): 6 s on 4 vCPUs (AMD EPYC).", "phonopy, phonon dispersion from given force constants (36 atoms): 2 s on 4 vCPUs (AMD EPYC).", "Together these used 397 vCPU-hours."]}}